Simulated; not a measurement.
{"formula": "Ag3Ga2", "space_group": "Pnma", "property": "orbital make-up of the electronic states", "method": {"name": "r²SCAN, with Löwdin's projections of the states", "program": "our DFT code", "known_error": "In our tests on 61 crystals, our DFT code and VASP agreed within 0.05 eV on a centre and 1 point on a share nine times in ten, but another choice of orbitals often changes a share by 10 to 60% of itself, and typically moves a centre by 0.1 eV, or by 0.3 for an early metal's d and 0.7 for a metal's p."}, "notes": ["Our DFT code projects the states on free atoms' orbitals, made orthogonal by Löwdin's method, and our own script averages over energy, so counts and shares are approximate.", "A shell's centre is the mean energy of the middle 80% of its filled states, over all its element's atoms, and its marks are the means around their 10% and 90% points. Its count includes its share of the bonds, so a formally empty shell has one too.", "Energies are from the Fermi level, and states are counted down to −12 eV, or −17 for Ga 4s and Ga 4p. A shell may have gaps between its marks, so its centre is a mean and needn't be a level. Weight in a distant band can pull a mark far out, and the centre too.", "Densities of states are of both spins, and are converged to about 5%, except beside narrow peaks and in dips. Those at the Fermi level are averaged over about 0.1 eV, so beside a steep edge they take in its tail.", "The rest of the states lies in shells that aren't named, such as most elements' outer s, or in no orbital, as between the atoms. Most metals' empty p shells aren't projected on, so their neighbours' counts and shares take in part of that weight."], "caution": "The crystal's structure or ground state is in some doubt; see the notes after the results.", "values": {"filled_shells": {"Ag 4d": {"electrons_per_atom": 9.8, "centre_eV": -5.17, "lower_mark_eV": -6.4, "upper_mark_eV": -3.9}, "Ga 4s": {"electrons_per_atom": 1.4, "centre_eV": -6.15, "lower_mark_eV": -9.2, "upper_mark_eV": -1.3}, "Ga 4p": {"electrons_per_atom": 2.3, "centre_eV": -3.51, "lower_mark_eV": -7.5, "upper_mark_eV": -0.5}}, "states_at_the_fermi_level_per_eV_per_atom": 0.3, "mean_states_per_eV_per_atom_in_ranges_from_the_fermi_level": {"−1.5 to 0 eV": 0.33, "−0.3 to 0 eV": 0.32, "0 to 0.3 eV": 0.27, "0 to 1.5 eV": 0.28}, "shares_at_the_fermi_level_percent": {"Ga 4p": 55, "Ga 4s": 14, "Ag 4d": 11, "the rest": 20}, "states_at_the_fermi_level_per_eV_per_atom_of_its_element": {"Ag 4d": 0.057, "Ga 4s": 0.1, "Ga 4p": 0.41}}, "structure": {"cell": {"a": 10.903, "b": 2.856, "c": 11.307}, "sites": [["Ag", "4c", 0.0317, 0.25, 0.1085], ["Ag", "4c", 0.1791, 0.25, 0.7711], ["Ag", "4c", 0.4034, 0.25, 0.0619], ["Ga", "4c", 0.2892, 0.25, 0.4807], ["Ga", "4c", 0.4227, 0.25, 0.8108]], "relaxed_in": "r²SCAN", "starting_structure": "a calculated one from the Alexandria database"}, "ground_state": {"method": "r²SCAN", "program": "our DFT code", "energy_above_hull_meV_per_atom": 75, "magnetic_order": "none"}, "notes_on_the_results": {"notes": ["Within 1.5 eV of the Fermi level the density of states, per eV and atom and averaged over about 0.1 eV, is highest (0.36) at −1.05 eV. Within 1.5 eV of the Fermi level it is lowest (0.26) at +0.15 eV.", "The remaining notes are on the crystal's structure and ground state.", "The crystal's relaxation moved far from the starting structure.", "Started from a learned potential's guess instead, DFT relaxes the crystal into another form, with space group Pnma and 17.34 Å³ per atom, which is 30 meV per atom lower, and which the energy above the hull doesn't count."]}, "run_times": {"this_property": ["Our DFT code, r²SCAN single point with density of states (20 atoms, 192 k-points, 828-point k-mesh for the density of states): 2.4 min on 16 vCPUs (Intel Xeon)."]}}